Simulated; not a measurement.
{"formula": "Ca2LaMg2In2", "space_group": "R-3m", "property": "optical response and colour of a metal", "method": {"name": "r²SCAN", "program": "dft", "known_error": "In our tests on 21 metals, its reflectance near 633 nm missed the measured one by 4 percentage points in the median, but by 19 to 28 in copper, TiN and AuAl₂, and in an earlier test by 38 in VN."}, "notes": ["The spectrum is that of independent particles, without local fields or spin–orbit coupling. The free electrons' damping isn't calculated, but taken as 0.1 eV. The transitions between bands are smeared by 0.1 eV, and their lifetimes, which would smooth peaks and dips, are left out.", "A reflectance is a flat surface's at normal incidence, and the colour is that of its mirror reflection in daylight. They and ε are means over polarisations. The film is free-standing and has that mean ε, and the sunlight is AM1.5G. The sphere is far smaller than the wavelength, and a value for a range is a mean over photon energy.", "These are the figures of the magnetic order that is given, and can change much with that order. The plasma energy and colour can be far off if the moments are false. r²SCAN misplaces the f levels of La, so the transitions from or to them are unreliable.", "The lowest plasmon is taken as the first energy at which ε₁ rises through zero with an ε₂ under 2, or under 5 if that zero is sharp. The strongest peak of energy loss can lie far higher. Over 8 eV ε₁ often grazes zero, so the plasmon can be many eV wide, and another zero could have counted. Its energy hasn't been tested against measurement.", "The remaining notes are on the crystal's structure and ground state.", "r²SCAN can give a metal moments that are too large, or that the real one lacks, and can choose the wrong order."], "structure": {"cell": {"a": 5.045, "c": 28.389}, "sites": [["Ca", "6c", 0, 0, 0.1304], ["La", "3a", 0, 0, 0], ["Mg", "6c", 0, 0, 0.4007], ["In", "6c", 0, 0, 0.2609]], "relaxed_in": "r²SCAN", "starting_structure": "a calculated one from the Alexandria database"}, "values": {"unscreened_plasma_energy_of_free_electrons_eV": 2.44, "least_unscreened_plasma_energy_over_polarisations_eV": 2.08, "polarisation_of_plasmon_and_onset": "across c", "lowest_plasmon_eV": 10.74, "interband_onset_eV": null, "reflectance_percent": {"450 nm": 49, "550 nm": 53, "633 nm": 52, "650 nm": 51}, "permittivity_at_633_nm": {"ε1": 0.42, "ε2": 18}, "interband_ε2": {"0.5 eV": 25, "0.75 eV": 32, "1 eV": 35, "1.25 eV": 21, "1.5 eV": 22, "2 eV": 18, "3 eV": 10, "5 eV": 4.4}, "colour_CIELAB": {"L*": 77, "a*": -2, "b*": 3, "C*": 4}, "sunlight_absorbed_by_an_opaque_piece_percent": 47, "daylight_through_a_10_nm_film_percent": 28, "width_of_hyperbolic_range_eV": 0.0, "absorption_of_a_small_sphere_in_water_um2_per_um3": {"400 to 700 nm": 20, "700 to 1350 nm": 6.0}, "mean_interband_ε2_from_800_to_2500_nm": 28}, "ground_state": {"method": "r²SCAN", "program": "dft", "energy_above_hull_meV_per_atom": 56, "magnetic_order": "ferromagnetic"}, "notes_on_the_results": {"notes": ["The free electrons' plasma energy is 2.44 eV (2.6 across c and 2.1 along c). The plasmon is given for light polarised across c, where the crystal conducts best. That polarisation's ε₁ first rises through zero at 0.43 eV, but with an ε₂ of 36 that is too damped to count as a plasmon. The lowest zero that is sharp, or has little loss, is the plasmon at 10.74 eV.", "Up to 8 eV, the mean ε₂ of the transitions between bands has a local peak of 35 at 0.9 eV. For light polarised across c, the ε₂ of the transitions between bands is already over 1 at 0.3 eV, the lowest energy that is looked at, so no onset is given. A clear window, in which it stays under 1 just above the plasmon, is looked for only where the plasmon lies under 5 eV.", "At 633 nm, by axis, ε is 2.8 + 17i across c and −4.3 + 19i along c. Depending on the polarisation, it reflects 49% across c and 57% along c, a contrast of 9 points by the unrounded values.", "The absorption of a small sphere of it in water has no strong, clear peak between 0.5 and 5 eV, but rises to 124 μm² per μm³ by 5 eV. The sphere's plasmon needs ε₁ near −3.5 and a small ε₂.", "From 1.74 eV to 2.18 eV, ε₁ is negative for one polarisation and positive for another, and that is the widest of several such stretches. But to count as hyperbolic it has to be larger in size than ε₂ in both, and no such range is 0.05 eV wide. Within that stretch it comes nearest at 1.88 eV, where ε is 3.4 + 16i across c and −4.7 + 21i along c."]}, "run_times": {"this_property": ["r²SCAN single point with independent-particle optics (7 atoms, 500 k-points, 119 bands, k·p interpolation between the k-points, spin-polarised): 51 s on 16 vCPUs (AMD EPYC)."]}}